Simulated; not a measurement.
{"formula": "Sr3GaTi2O9", "space_group": "P-3m1", "property": "electric field gradients and quadrupole couplings", "method": {"name": "r²SCAN", "program": "dft", "known_error": "In our tests on 74 crystals, none a known magnet or with a U, 83 quadrupole couplings lay typically 10% from the measured ones, but small ones can be far off, and in four salts with nearly degenerate d orbitals Fe's Mössbauer splittings were mostly 1.6 to 3 times too large."}, "notes": ["The gradients are for atoms at rest. Vzz is the tensor's principal value of largest size. A coupling is the size of eQVzz/h, for the isotope's tabulated quadrupole moment Q (Stone, IAEA, INDC(NDS)-0833, 2021). A site's number counts its element's sites in the structure's order.", "The gradients are those of the magnetic state, whose order, uneven filling of the orbitals or slight distortion can give a site a gradient or an asymmetry that the structure's symmetry forbids. Where it makes a site's atoms differ, the largest is given. An NQR line leaves out the hyperfine field of that order, which would split it.", "The remaining notes are on the crystal's structure and ground state.", "r²SCAN can give a metal moments that are too large, or that the real one lacks, and can choose the wrong order."], "caution": "Some of these results are doubtful; see the notes after them.", "structure": {"cell": {"a": 5.524, "c": 6.767}, "sites": [["Sr", "1a", 0, 0, 0], ["Sr", "2d", "1/3", "2/3", 0.333], ["Ga", "1b", 0, 0, 0.5], ["Ti", "2d", "1/3", "2/3", 0.8265], ["O", "3e", 0.5, 0, 0], ["O", "6i", 0.1673, 0.8327, 0.6681]], "relaxed_in": "r²SCAN", "starting_structure": "a calculated one from the Alexandria database"}, "values": {"sites": {"Sr1": {"Vzz_1e21_V_per_m2": -0.22, "asymmetry": 0.0, "isotope": "87Sr", "quadrupole_coupling_size_MHz": 1.63, "highest_NQR_line_MHz": 0.272}, "Sr2": {"Vzz_1e21_V_per_m2": 0.12, "asymmetry": 0.0, "isotope": "87Sr", "quadrupole_coupling_size_MHz": 0.881, "highest_NQR_line_MHz": 0.147}, "Ga": {"Vzz_1e21_V_per_m2": -0.06, "asymmetry": 0.0, "Vzz_axis": "along c", "isotope": "69Ga", "quadrupole_coupling_size_MHz": 0.255, "highest_NQR_line_MHz": 0.128}, "Ti": {"Vzz_1e21_V_per_m2": 0.11, "asymmetry": 0.0, "isotope": "49Ti", "quadrupole_coupling_size_MHz": 0.635, "highest_NQR_line_MHz": 0.136}, "O1": {"Vzz_1e21_V_per_m2": -0.28, "asymmetry": 0.62, "isotope": "17O", "quadrupole_coupling_size_MHz": 0.174, "highest_NQR_line_MHz": 0.049}, "O2": {"Vzz_1e21_V_per_m2": 2.16, "asymmetry": 0.0, "isotope": "17O", "quadrupole_coupling_size_MHz": 1.34, "highest_NQR_line_MHz": 0.402}}}, "ground_state": {"method": "r²SCAN", "program": "dft", "energy_above_hull_meV_per_atom": 42, "magnetic_order": "ferromagnetic", "kind_of_order_is_decided_in_this_method": false}, "notes_on_the_results": {"notes": ["By Löwdin's projections, Ga's p orbital along the axis of Vzz holds 0.46 electrons, and the two across it 0.46 each on average. These counts move charge from anions to cations, so they compare only between sites with like neighbours, and to about 0.03 electron. In our tests an imbalance of under 0.2 electron followed the gradient poorly.", "At Sr1, Sr2, Ti, O1 and O2, a coarser mesh of k-points may change the gradient by up to a quarter, or by 0.04 × 10²¹ V/m² where it is small.", "The remaining notes are on the crystal's structure and ground state.", "The magnetic order is undecided, since the lowest states are too close to rank with confidence.", "The ground state's Fermi level lies about 0.3 eV below a gap of about 2.9 eV, with 1 hole between them for every 15 atoms. The crystal's carriers and moments are those of holes in its anions' p bands. A functional without exact exchange spreads such holes too far, and so can a hybrid on the same symmetric structure. A real crystal would probably trap them, on single anions or in bonds between two, and not be a magnetic metal."]}, "run_times": {"this_property": ["r²SCAN single point with electric field gradients, 2 runs (15 atoms, spin-polarised): 22 s (486 k-points) and 38 s (1,152 k-points) on 16 vCPUs (AMD EPYC).", "r²SCAN single point (15 atoms, 486 k-points, spin-polarised): 26 s on 16 vCPUs (AMD EPYC).", "Together these used 23 vCPU-minutes."]}}